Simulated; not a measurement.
{"formula": "SrGaGe", "space_group": "Imm2", "property": "plasma frequency and Fermi velocity", "method": {"name": "r²SCAN", "program": "The DFT code and BoltzTraP2 26.3.1", "known_error": "In our tests on 28 metals, its plasma frequencies missed the measured ones by 13% in the median and were mostly too high, most of all in the magnets Fe and FeSn, at 1.7 and 2.6 times the measured."}, "notes": ["BoltzTraP2 interpolated the bands from 244 irreducible k-points. The sums over the Fermi surface are at 300 K, without spin–orbit coupling. The plasma frequency is Drude's, unscreened. All electrons are taken to have one mean free path λ, which isn't calculated. Correlations that make electrons heavier are left out."], "caution": "The crystal's structure or ground state is in some doubt; see the notes after the results.", "structure": {"cell": {"a": 4.272, "b": 9.443, "c": 7.393}, "sites": [["Sr", "2a", 0, 0, 0], ["Sr", "2b", 0, 0.5, 0.0077], ["Ga", "4d", 0, 0.2263, 0.3355], ["Ge", "4d", 0, 0.2431, 0.6699]], "relaxed_in": "r²SCAN", "starting_structure": "a calculated one from the Alexandria database"}, "values": {"plasma_frequency_eV": 3.79, "rms_fermi_velocity_1e5_m_per_s": 6.13, "resistivity_times_mean_free_path_1e-16_ohm_m2": 22.3, "lowest_plasma_frequency_eV": 2.6, "highest_plasma_frequency_eV": 4.45, "resistivity_times_mean_free_path_along_best_axis_1e-16_ohm_m2": 16.4, "resistivity_times_mean_free_path_along_worst_axis_1e-16_ohm_m2": 40.3}, "ground_state": {"method": "r²SCAN", "program": "dft", "energy_above_hull_meV_per_atom": 20, "magnetic_order": "none"}, "notes_on_the_results": {"notes": ["The plasma frequency is 4.45 eV along a, 4.06 along c and 2.60 along b, with a root mean square of 3.79. On their own k-mesh, these sums have 0.36 states per eV and atom at the Fermi level.", "The resistivity times λ is 16.4 × 10⁻¹⁶ Ω m² along a, 20.5 along c and 40.3 along b, with a harmonic mean of 22.3.", "The remaining notes are on the crystal's structure and ground state.", "The crystal lies 20 meV per atom above another structure of this formula, one from the Materials Project in space group P6_3/mmc."]}, "run_times": {"this_property": ["r²SCAN single point with band energies (6 atoms, 288 k-points, bands at 98 k-points): 31 s on 4 vCPUs (Intel Xeon).", "r²SCAN single point with band energies, 2 runs (6 atoms, 288 k-points): 9 s (bands at 320 k-points) and 13 s (bands at 244 k-points) on 16 vCPUs.", "BoltzTraP2, band interpolation and Boltzmann transport, 2 runs (6 atoms, 4 bands): 6 s (98 irreducible k-points) and 6 s (244 irreducible k-points) on 4 vCPUs (AMD EPYC).", "Together these used 8.7 vCPU-minutes."]}}